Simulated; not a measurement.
{"formula": "UPdGa5", "space_group": "P4/mmm", "property": "altermagnetism and spin splitting", "method": {"name": "r²SCAN", "program": "dft", "known_error": "Its classing of a given order agreed with a second analysis for all 137 antiferromagnets in our tests, so it is as sure as the calculated order and structure."}, "notes": ["These values belong to the calculated collinear order, which may well not be the real one, and another order would have others.", "In the calculated order, spins are opposed in all of the U–U pairs at 4.32 Å and in none at 6.11 Å. The real crystal's pattern can be another.", "The values leave out spin–orbit coupling.", "The remaining notes are on the crystal's structure and ground state.", "A partly filled 5f shell has several states in r²SCAN, and a calculation can end in one that is up to 0.1 eV per atom above the lowest, with another gap and another ranking of the magnetic orders. In our tests, r²SCAN's volumes for metals with moments on uranium ran from 4% too small to 7% too large.", "The moments on uranium are the spins alone, without the orbital moment, which opposes the spin and is usually as large or larger. The real moments on uranium, and their order, may be quite different, and in many such metals they vanish.", "DFT can miss strong correlation in the 5f bands of uranium, so the real states at the Fermi level may be quite different.", "r²SCAN can give a metal moments that are too large, or that the real one lacks, and can choose the wrong order."], "structure": {"cell": {"a": 4.319, "c": 6.894}, "sites": [["U", "1a", 0, 0, 0], ["Pd", "1b", 0, 0, 0.5], ["Ga", "1c", 0.5, 0.5, 0], ["Ga", "4i", 0, 0.5, 0.2975]], "relaxed_in": "r²SCAN", "starting_structure": "a calculated one from the Open Quantum Materials Database"}, "values": {"is_altermagnet": false, "largest_spin_moment_within_a_sphere_μB": 2.19}, "measured": ["Measured: ordered moment 0.33 μB (single crystal, for U, neutron diffraction)."], "ground_state": {"method": "r²SCAN", "program": "dft", "energy_above_hull_meV_per_atom": 0, "magnetic_order": "antiferromagnetic"}, "notes_on_the_results": {"notes": ["It isn't an altermagnet, since a translation takes one spin's atoms to the other's, which makes the two spins' bands the same at every k-point. None of the orders that were searched is one."]}}